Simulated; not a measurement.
{"formula": "Na3PaPu2Se6", "space_group": "C2/m", "property": "magnetic ground state among collinear orders", "method": {"name": "r²SCAN+rVV10", "program": "dft", "known_error": "On compounds of Ce, Yb and the actinides in our tests, it told rightly whether a magnet has a net moment or is an antiferromagnet in 29 of 41, and gave moments to 30 of 43 that have no magnetic order."}, "notes": ["The moments are spins alone, and a site's is that within a sphere whose radius is about 0.4 of its atom's shortest bond.", "A label such as Se1 counts that element's sites, in the structure's order.", "The values with spin–orbit coupling rest on a further run, with no atom moved and the spins started along c. All the others leave it out. A small change in an actinide's spin doesn't show that the coupling matters little.", "The polarisation is averaged over about 0.1 eV.", "Few compounds of Pa have been made, so a missing competing phase is likelier than usual.", "A partly filled 5f shell has several states in r²SCAN, and a calculation can end in one that is up to 0.1 eV per atom above the lowest, with another gap and another ranking of the magnetic orders.", "The moments on protactinium and plutonium are the spins alone, without the orbital moment, which opposes the spin and is usually as large or larger. The real moments on protactinium and plutonium, and their order, may be quite different, or they may vanish. With five 5f electrons plutonium's real moment is about 1 μB at most, and with six it is zero, so a larger spin here doesn't mean a larger real moment.", "r²SCAN+rVV10 can give a metal moments that are too large, or that the real one lacks, and can choose the wrong order."], "caution": "Some of these results are doubtful; see the notes after them.", "values": {"magnetic_order": "ferromagnetic", "kind_of_order_is_decided_in_this_method": false, "net_moment_μB_per_formula_unit": 12.0, "magnetisation_T": 0.44, "site_moments_μB": {"Pa": 1.1, "Pu": 5.08, "Se1": -0.06, "Se2": -0.05}, "spin_polarisation_at_fermi_level_percent": 100, "whole_band_gap_of_the_insulating_spin_eV": 3.05, "with_spin_orbit": {"sizes_of_spin_moments_μB": {"Pa": 1.01, "Pu": 4.87}, "net_spin_moment_μB_per_formula_unit": 11.61}, "without_it_on_the_same_k_points": {"sizes_of_spin_moments_μB": {"Pa": 1.09, "Pu": 5.08}, "net_spin_moment_μB_per_formula_unit": 12.0}, "list_of_orders": [{"order": "spins opposed in none of the Pa–Pu pairs at 4.22 Å, none of the Pu–Pu pairs at 4.22 Å and half of the Pa–Pu pairs at 7.26 Å", "energy_meV_per_magnetic_atom": -4.2}, {"order": "spins opposed in none of the Pa–Pu pairs at 4.22 Å, none of the Pu–Pu pairs at 4.22 Å and all of the Pa–Pu pairs at 7.26 Å", "energy_meV_per_magnetic_atom": -3.6}, {"order": "parallel spins", "energy_meV_per_magnetic_atom": 0}, {"order": "spins opposed in all of the Pa–Pu pairs at 4.22 Å, all of the Pu–Pu pairs at 4.22 Å and none of the Pa–Pu pairs at 7.26 Å", "energy_meV_per_magnetic_atom": 25}, {"order": "Pa opposed to Pu (spins opposed in all of the Pa–Pu pairs at 4.22 Å, none of the Pu–Pu pairs at 4.22 Å and all of the Pa–Pu pairs at 7.26 Å) (0.8 μB on Pa)", "energy_meV_per_magnetic_atom": 36}]}, "structure": {"cell": {"a": 7.297, "b": 12.716, "c": 7.267, "beta": 109.76}, "sites": [["Na", "2a", 0, 0, 0], ["Na", "4g", 0, 0.3316, 0], ["Pa", "2d", 0, 0.5, 0.5], ["Pu", "4h", 0, 0.1666, 0.5], ["Se", "4i", 0.2527, 0, 0.7367], ["Se", "8j", 0.2417, 0.3375, 0.739]], "relaxed_in": "r²SCAN+rVV10", "starting_structure": "a calculated one from the Alexandria database"}, "ground_state": {"method": "r²SCAN+rVV10", "program": "dft", "energy_above_hull_meV_per_atom": 2}, "notes_on_the_results": {"notes": ["By their coarse meshes of k-points, the list's energies can be several meV off.", "The magnetic order is undecided, since the lowest states are too close to rank with confidence. One of them has opposed spins and no net moment, and the values are for another.", "This is the lowest state found from 20 collinear starts. The list's distances and energies, per Pa or Pu atom, are from rougher runs with fewer k-points, on the structure relaxed from parallel spins. With the full k-points, and relaxed only where that promised a gain, the best other state lies 0.6 meV per Pa or Pu atom higher. The list leaves out further states, from +19.6 up.", "It is a half-metal, with its gap in the minority spin. r²SCAN puts the filled 5f levels of protactinium and plutonium too high and the empty ones too low, which can close a gap, and then makes its magnetic order and spin polarisation unreliable."]}}